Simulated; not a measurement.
{"formula": "YPt7Sb2", "space_group": "I4/mmm", "property": "optical response and colour of a metal", "method": {"name": "r²SCAN", "program": "dft", "known_error": "In our tests on 21 metals, its reflectance near 633 nm missed the measured one by 4 percentage points in the median, but by 19 to 28 in copper, TiN and AuAl₂, and in an earlier test by 38 in VN."}, "notes": ["The spectrum is that of independent particles, without local fields or spin–orbit coupling. The free electrons' damping isn't calculated, but taken as 0.1 eV. The transitions between bands are smeared by 0.1 eV, and their lifetimes, which would smooth peaks and dips, are left out.", "A reflectance is a flat surface's at normal incidence, and the colour is that of its mirror reflection in daylight. They and ε are means over polarisations. The film is free-standing and has that mean ε, and the sunlight is AM1.5G. The sphere is far smaller than the wavelength, and a value for a range is a mean over photon energy.", "The lowest plasmon is taken as the first energy at which ε₁ rises through zero with an ε₂ under 2, or under 5 if that zero is sharp."], "structure": {"cell": {"a": 4.031, "c": 22.779}, "sites": [["Y", "2a", 0, 0, 0], ["Pt", "2b", 0, 0, 0.5], ["Pt", "4d", 0, 0.5, 0.25], ["Pt", "8g", 0, 0.5, 0.0926], ["Sb", "4e", 0, 0, 0.33]], "relaxed_in": "r²SCAN", "starting_structure": "a calculated one from the Alexandria database"}, "values": {"unscreened_plasma_energy_of_free_electrons_eV": 4.44, "polarisation_of_plasmon_and_onset": "none, as they are those of the mean ε", "lowest_plasmon_eV": null, "interband_onset_eV": null, "reflectance_percent": {"450 nm": 57, "550 nm": 60, "633 nm": 58, "650 nm": 57}, "permittivity_at_633_nm": {"ε1": 1.3, "ε2": 24}, "interband_ε2": {"0.5 eV": 43, "0.75 eV": 44, "1 eV": 55, "1.25 eV": 41, "1.5 eV": 27, "2 eV": 25, "3 eV": 15, "5 eV": 7.5}, "colour_CIELAB": {"L*": 81, "a*": 0, "b*": 3, "C*": 3}, "sunlight_absorbed_by_an_opaque_piece_percent": 39, "daylight_through_a_10_nm_film_percent": 19, "width_of_hyperbolic_range_eV": 0.0, "absorption_of_a_small_sphere_in_water_um2_per_um3": {"400 to 700 nm": 13, "700 to 1350 nm": 4.4}, "mean_interband_ε2_from_800_to_2500_nm": 43}, "ground_state": {"method": "r²SCAN", "program": "dft", "energy_above_hull_meV_per_atom": 12, "magnetic_order": "none"}, "notes_on_the_results": {"notes": ["The free electrons' plasma energy is 4.44 eV (4.4 across c and 4.5 along c). The mean ε₁ first rises through zero at 0.68 eV, but with an ε₂ of 50 that is too damped to count as a plasmon. The mean ε has no plasmon up to 24 eV.", "Up to 8 eV, the mean ε₂ of the transitions between bands has a local peak of 55 at 1.0 eV. It is already over 1 at 0.3 eV, the lowest energy that is looked at, so no onset is given.", "At 633 nm, by axis, ε is 8.5 + 25i across c and −13 + 23i along c. Depending on the polarisation, it reflects 53% across c and 68% along c, a contrast of 15 points.", "The absorption of a small sphere of it in water has no strong, clear peak between 0.5 and 5 eV, but rises to 63 μm² per μm³ by 5 eV. The sphere's plasmon needs ε₁ near −3.5 and a small ε₂.", "From 1.49 eV to 2.18 eV, ε₁ is negative for one polarisation and positive for another, and that is the widest of several such stretches. But to count as hyperbolic it has to be larger in size than ε₂ in both, and no such range is 0.05 eV wide. Within that stretch it comes nearest at 1.92 eV, where ε is 8.6 + 23i across c and −14 + 24i along c."]}, "run_times": {"this_property": ["r²SCAN single point with independent-particle optics (10 atoms, 324 k-points, 162-point k-mesh for the optics, 179 bands, k·p interpolation between the k-points): 2.9 min on 4 vCPUs (AMD EPYC)."]}}